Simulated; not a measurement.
{"formula": "Mn6ZnGeN2", "space_group": "P4/mmm", "property": "magnetic ground state among collinear orders", "method": {"name": "r²SCAN", "program": "dft", "known_error": "On metals of V to Ni other than oxides and halides in our tests, it told rightly whether a magnet has a net moment or is an antiferromagnet in 82 of 96, made strong magnets' net moments 14% too large on average, and gave moments to 13 of 22 that have no magnetic order. Its competing phases and elements may have used any of our builds. Put on one zero, their energies agreed within 0.13 meV per atom in nine of ten, but about one magnetic run in fifty ended in another state."}, "notes": ["The moments are spins alone, and a site's is that within a sphere whose radius is about 0.4 of its atom's shortest bond.", "A label such as Mn1 counts that element's sites, in the structure's order.", "The polarisation is averaged over about 0.1 eV.", "Moments that are too large can reverse the polarisation's sign, as they do in iron.", "In our tests r²SCAN made most magnetic metals' net moments too large, a few by over half. A weak moment can be several times too large, and even a large one may not be real.", "r²SCAN's large moments on Mn made several metals' volumes over 5% too large in our tests."], "caution": "Some of these results are doubtful; see the notes after them.", "values": {"magnetic_order": "ferrimagnetic", "kind_of_order_is_decided_in_this_method": true, "net_moment_μB_per_formula_unit": 0.13, "magnetisation_T": 0.012, "site_moments_μB": {"Mn1": -2.99, "Mn2": 3.1, "Mn3": [3.16, -3.21]}, "spin_polarisation_at_fermi_level_percent": 6, "list_of_orders": [{"order": "the ground state's order (spins opposed in half of the Mn2–Mn3 pairs at 2.79 Å, all of the Mn3–Mn3 pairs at 2.82 Å, half of the Mn1–Mn3 pairs at 2.84 Å, all of the Mn1–Mn2 pairs at 3.97 Å and none of the bridged Mn3–Mn3 pairs at 3.99 Å)", "energy_meV_per_magnetic_atom": -46}, {"order": "spins opposed in half of the Mn2–Mn3 pairs at 2.79 Å, all of the Mn3–Mn3 pairs at 2.82 Å, half of the Mn1–Mn3 pairs at 2.84 Å, none of the Mn1–Mn2 pairs at 3.97 Å and none of the bridged Mn3–Mn3 pairs at 3.99 Å", "energy_meV_per_magnetic_atom": -29}, {"order": "spins opposed in all of the Mn2–Mn3 pairs at 2.79 Å, none of the Mn3–Mn3 pairs at 2.82 Å, all of the Mn1–Mn3 pairs at 2.84 Å, none of the Mn1–Mn2 pairs at 3.97 Å and none of the bridged Mn3–Mn3 pairs at 3.99 Å", "energy_meV_per_magnetic_atom": -29}, {"order": "spins opposed in all of the Mn2–Mn3 pairs at 2.79 Å, none of the Mn3–Mn3 pairs at 2.82 Å, none of the Mn1–Mn3 pairs at 2.84 Å, all of the Mn1–Mn2 pairs at 3.97 Å and none of the bridged Mn3–Mn3 pairs at 3.99 Å", "energy_meV_per_magnetic_atom": 0}, {"order": "spins opposed in half of the Mn2–Mn3 pairs at 2.79 Å, half of the Mn3–Mn3 pairs at 2.82 Å, half of the Mn1–Mn3 pairs at 2.84 Å, all of the Mn1–Mn2 pairs at 3.97 Å and all of the bridged Mn3–Mn3 pairs at 3.99 Å", "energy_meV_per_magnetic_atom": 9.7}]}, "structure": {"cell": {"a": 4.021, "c": 7.786}, "sites": [["Mn", "1a", 0, 0, 0], ["Mn", "1b", 0, 0, 0.5], ["Mn", "4i", 0, 0.5, 0.2522], ["Zn", "1c", 0.5, 0.5, 0], ["Ge", "1d", 0.5, 0.5, 0.5], ["N", "2g", 0, 0, 0.248]], "relaxed_in": "r²SCAN", "starting_structure": "a calculated one, made by putting other elements into a structure from the Materials Project or the Crystallography Open Database and relaxing it with the learned potential PET-OMat"}, "ground_state": {"method": "r²SCAN", "program": "dft", "energy_above_hull_meV_per_atom": 0}, "notes_on_the_results": {"notes": ["By their coarse meshes of k-points, the list's energies can be several meV off.", "Spins are opposed in half of the Mn2–Mn3 pairs at 2.79 Å and in half of the Mn1–Mn3 pairs at 2.81 Å. The pairs that N bridges at over 140° are Mn–N–Mn at 3.89 Å (180°), all opposed; and Mn–N–Mn at 4.02 Å (178°), all parallel.", "This is the lowest state found from 20 collinear starts. The list's distances and energies, per Mn, are from rougher runs with fewer k-points, on the structure relaxed from parallel spins. With the two compared states relaxed and with the full k-points, this state lies 58 meV per Mn below the state that parallel spins led to. Some spins of a parallel start turned over by themselves, so there is no relaxed parallel state to compare with. The list leaves out further states, from −0.8 up.", "By our own fit to the orders' energies, the Mn2–Mn3 pairs at 2.79 Å favour opposed spins, yet this order has half of them parallel. So a non-collinear order, which this search leaves out, is likely to be lower.", "In its magnetic order, a distortion strains the crystal by up to 0.7% and shifts atoms by up to 0.09 Å, which is averaged out in the structure that is given. Before that averaging, half of Mn3 has 2 N at 2.03 Å and half has 2 N at 2.00 Å."]}}